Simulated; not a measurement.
{"material": "amorphous SiO₂/largely crystalline HfO₂ with an oxide layer of 50% Ce and 50% Gd, at 10.9×10¹⁴ cations/cm²", "family": "thinner and thicker dipole layers between amorphous silica and largely crystalline hafnia", "design": {"dopant": "Ce", "codopant": "Gd", "share": 50, "cations": 12}, "added_cations_1e14_per_cm2": {"Ce": 5.44, "Gd": 5.44}, "method": "Learned potentials made this structure. NEP89 quenched the two films, and PET-MAD relaxed them, and then, with every mass set to 25 u, melted the middle of the stack at 5000 K, held it at 3200 K for 4.5 ps, cooled it to 1400 K in 9 ps and then to 100 K, and relaxed it. r²SCAN in VASP at 420 eV (PAW, Γ point, dipole correction) then relaxed it for up to 12 steps, towards 0.12 eV/Å. Atoms tagged 0 stayed where the potentials put them, and those tagged 2 moved as one body. A threshold shift is the vacuum step of a blank, which is the same stack with a layer of HfO₂, less this stack's. The learned potential is poor for open 4f shells, so it melted Y in place of Gd, and only the DFT relaxation tells the two apart. There Gd is trivalent, with its 4f electrons held in the core, so their levels are left out of the gap. Our DFT code has no PAW file of Eu, Gd or Yb with 4f in the core, so VASP calculated these cells. The undoped ones are our DFT code's. The blank's layer has as many cations as this one. What HSE06 adds to the blank is taken from a blank with eight. No cell was tested for whether bonds still join the silica to the hafnia.", "check_against_measurements": "At this dose the method failed its check. With La, Al and Y, mean shifts from the blank were 0.37 V off, where predicting no shift gives 0.29, though the three came out in the measured order. From the stack with no layer, which wasn't the check's zero, they were 0.20 V off. The measured values were interpolated or scaled from other doses, and the other elements and quantities are unchecked at this one. No measured shift was compared for Ce. Measured with Gd alone, in other stacks: about −0.35 V from a cap of unknown dose, though +0.11 V without the gate's silicon overlayer (Caraveo-Frescas et al., Applied Physics Letters, 2012).", "limits": "There is no silicon channel, gate metal or fixed charge, and the layer was put at the interface by hand. The potentials have no explicit long-range electrostatics. PET-MAD's energies favour large dipoles more than r²SCAN's do, so it probably exaggerates differences between layers. The slab's free faces can set its gap. The melt's height is fixed by an assumed volume for each oxide, which the added thickness mostly repeats.", "note": "This is one small glass. Its step scatters from glass to glass by 0.6 to 1.2 V, depending on the layer, so only the mean of many is a prediction. A state's shares are of its weight inside VASP's PAW spheres, and another division would give other shares.", "zero_of_the_shifts": "The blank only adds HfO₂ to HfO₂, which should shift nothing, yet its vacuum step lies 0.41 ± 0.05 V from that of the stack with no layer, for an unknown cause. So the zero of these shifts is unsure by about that much, and those from the blank were mostly more negative than the measured ones.", "threshold_shift_of_all_cells_V": {"mean": -0.702, "standard_error": 0.07, "cells": 125, "mean_from_the_stack_with_no_layer": -0.285}, "r2SCAN": {"vacuum_step_hafnia_less_silica_eV": -1.353, "slab_gap_eV": 1.033, "highest_filled_state_shares": {"O": 0.89, "Si": 0.0, "Hf": 0.04, "Gd": 0.01, "Ce": 0.06}, "lowest_empty_state_shares": {"O": 0.01, "Si": 0.0, "Hf": 0.0, "Gd": 0.0, "Ce": 0.98}, "threshold_shift_V": 0.207, "largest_force_left_eV_per_angstrom": 0.12, "dopants": {"Ce": {"effective_coordination_number": 4.71, "oxygen_bond_angstrom": 2.213, "share_of_its_oxygens_on_Si": 0.33, "share_of_its_oxygens_on_Hf": 0.44}, "Gd": {"effective_coordination_number": 5.12, "oxygen_bond_angstrom": 2.264, "share_of_its_oxygens_on_Si": 0.43, "share_of_its_oxygens_on_Hf": 0.43}}, "Si_O_Si_bridges": 41, "oxygens_on_one_Si": 14, "O_O_bonds": 0}, "structure_from_the_learned_potentials": {"cell_angstrom": [10.5, 10.5, 31.0], "elements": "O Si Si O O Si Si O O Si O O Si O O O O O Si O O O O O O O O O Si O O Si O O O Si Si O O O Si O O O Si O O Si O O Si Si Si O Si O O O O Si O O Si Si Si O Si Si O O O O O O Hf O Hf Hf O O O O Hf Hf O Hf O O O O O O Hf Hf O O Hf Hf O O Hf O O Hf Hf O O O O Hf Hf O O Hf O O Hf O O O O O Hf O O Hf O Hf O Hf O O O O Hf O O O Hf O O O O Hf O O O O O O Gd O O Ce O O Ce O O Gd O O Ce O O Gd O O Gd Gd Ce O O Gd O Ce Ce", "tags": "011101000001011010001111010101010000000011110111101000111001010111011001112211222121221112221211221122122221111211211122121212111222221211221121111111111111111111111111111111111", "positions_angstrom": [[0.079, 10.281, 7.795], [6.822, 1.153, 11.58], [8.046, 5.02, 10.459], [1.098, 3.353, 9.92], [1.404, 2.57, 7.592], [6.391, 2.945, 9.238], [5.028, 10.358, 7.16], [2.867, 2.865, 5.481], [10.083, 4.404, 7.815], [9.795, 4.608, 6.204], [2.537, 8.238, 8.564], [7.292, 1.954, 10.247], [1.362, 2.436, 5.97], [2.123, 9.085, 12.855], [7.254, 2.925, 15.599], [9.0, 10.304, 5.636], [6.68, 4.449, 9.819], [5.268, 10.115, 8.739], [1.043, 3.939, 8.391], [8.203, 4.44, 5.852], [8.761, 9.183, 9.456], [10.212, 10.034, 13.65], [2.356, 6.058, 12.277], [0.878, 6.312, 10.079], [4.459, 1.349, 6.856], [2.392, 0.575, 11.11], [0.972, 0.906, 5.58], [4.961, 6.506, 12.16], [0.024, 10.211, 6.158], [10.463, 2.426, 12.068], [4.045, 9.175, 6.627], [9.055, 0.624, 13.905], [6.815, 3.069, 7.636], [0.403, 8.743, 5.637], [2.076, 5.134, 7.997], [9.358, 0.05, 8.848], [3.682, 5.298, 8.218], [0.218, 3.483, 5.443], [10.279, 6.094, 5.754], [7.656, 1.917, 5.517], [0.907, 8.941, 13.959], [3.906, 8.963, 10.802], [8.063, 0.947, 12.642], [7.664, 6.157, 15.05], [0.621, 7.326, 6.377], [3.9, 4.157, 12.127], [5.605, 1.877, 12.38], [5.359, 9.311, 10.151], [6.365, 8.039, 9.951], [2.228, 7.192, 6.166], [2.403, 9.508, 11.286], [4.264, 2.882, 6.328], [7.805, 0.562, 6.382], [8.265, 0.832, 7.927], [10.211, 2.638, 10.512], [4.912, 2.444, 9.551], [9.2, 3.879, 10.257], [6.435, 10.212, 6.377], [4.238, 3.925, 7.585], [0.335, 3.024, 13.528], [4.31, 6.599, 7.465], [8.44, 6.453, 9.715], [3.308, 7.849, 7.175], [3.779, 5.654, 11.492], [1.167, 7.675, 9.252], [9.896, 1.18, 9.892], [7.058, 3.302, 6.065], [7.99, 7.96, 10.231], [6.078, 8.435, 14.5], [5.545, 3.432, 5.448], [0.199, 7.421, 7.961], [8.36, 8.006, 11.796], [9.251, 5.819, 19.769], [4.772, 3.637, 15.096], [4.17, 3.865, 24.031], [0.288, 3.868, 25.506], [8.18, 7.643, 19.483], [3.357, 0.326, 19.822], [5.585, 5.62, 23.548], [3.055, 5.615, 23.743], [2.73, 0.364, 25.554], [2.157, 9.568, 20.882], [6.833, 2.114, 25.132], [10.483, 5.67, 21.372], [8.307, 5.616, 23.743], [6.834, 9.114, 25.132], [4.038, 5.569, 19.935], [9.983, 0.374, 21.752], [1.897, 2.885, 13.789], [7.979, 7.364, 25.555], [5.538, 3.868, 25.503], [5.582, 2.118, 23.546], [2.728, 5.671, 17.252], [1.584, 9.113, 25.133], [7.626, 9.407, 20.679], [1.366, 4.213, 20.932], [1.584, 5.614, 25.134], [4.171, 7.366, 24.032], [4.676, 9.211, 19.836], [9.228, 3.963, 17.048], [1.584, 2.114, 25.131], [0.288, 0.368, 25.505], [9.544, 3.845, 21.922], [9.421, 3.865, 24.031], [9.42, 7.367, 24.032], [0.288, 7.37, 25.508], [0.333, 2.119, 23.548], [10.01, 8.98, 19.556], [4.45, 7.418, 21.944], [8.904, 2.007, 16.579], [5.446, 5.602, 21.384], [3.056, 9.114, 23.743], [10.365, 4.581, 13.669], [8.635, 0.354, 19.411], [7.98, 0.364, 25.554], [9.8, 2.167, 19.702], [0.342, 8.966, 21.408], [6.728, 4.077, 21.076], [2.729, 7.362, 25.556], [3.056, 2.117, 23.742], [7.397, 1.537, 20.634], [8.306, 9.116, 23.743], [3.1, 3.642, 20.068], [2.73, 3.864, 25.557], [9.467, 7.431, 21.94], [9.42, 0.366, 24.03], [4.78, 0.36, 21.861], [5.754, 2.195, 21.403], [2.112, 1.811, 20.597], [4.169, 0.366, 24.03], [5.538, 0.369, 25.504], [0.335, 5.62, 23.549], [8.306, 2.116, 23.742], [5.537, 7.368, 25.507], [5.831, 9.018, 21.409], [0.334, 9.118, 23.547], [9.65, 7.813, 16.48], [5.378, 8.823, 16.99], [6.835, 5.614, 25.133], [5.585, 9.118, 23.548], [6.658, 7.068, 20.702], [4.303, 3.818, 21.907], [7.98, 3.864, 25.556], [0.329, 2.277, 21.372], [4.531, 2.112, 19.796], [9.854, 2.018, 14.457], [6.214, 10.212, 11.19], [3.817, 5.506, 9.844], [1.123, 8.764, 10.499], [1.535, 5.311, 15.777], [0.74, 9.243, 17.48], [7.851, 9.332, 18.215], [1.356, 7.107, 21.151], [0.066, 6.276, 12.019], [7.364, 6.788, 17.814], [2.076, 7.306, 18.105], [5.744, 1.796, 14.692], [1.625, 9.068, 15.393], [6.386, 4.209, 18.282], [9.861, 5.75, 15.688], [9.95, 0.546, 17.524], [4.226, 6.134, 16.031], [7.551, 8.447, 16.311], [2.574, 10.252, 18.176], [2.701, 3.961, 18.195], [3.058, 4.662, 14.18], [0.189, 7.467, 13.786], [7.728, 1.742, 18.13], [6.847, 6.937, 13.04], [3.105, 7.632, 20.041], [6.366, 4.944, 16.43], [4.365, 0.377, 15.05], [8.08, 5.341, 12.028], [3.663, 2.262, 11.209], [8.117, 0.35, 15.206], [8.17, 3.69, 19.398], [4.157, 8.795, 15.516]]}, "structure_after_r2SCAN": {"cell_angstrom": [10.5, 10.5, 31.0], "elements": "O Si Si O O Si Si O O Si O O Si O O O O O Si O O O O O O O O O Si O O Si O O O Si Si O O O Si O O O Si O O Si O O Si Si Si O Si O O O O Si O O Si Si Si O Si Si O O O O O O Hf O Hf Hf O O O O Hf Hf O Hf O O O O O O Hf Hf O O Hf Hf O O Hf O O Hf Hf O O O O Hf Hf O O Hf O O Hf O O O O O Hf O O Hf O Hf O Hf O O O O Hf O O O Hf O O O O Hf O O O O O O Gd O O Ce O O Ce O O Gd O O Ce O O Gd O O Gd Gd Ce O O Gd O Ce Ce", "tags": "011101000001011010001111010101010000000011110111101000111001010111011001112211222121221112221211221122122221111211211122121212111222221211221121111111111111111111111111111111111", "positions_angstrom": [[0.079, 10.281, 7.795], [6.794, 1.261, 11.6], [8.03, 5.037, 10.432], [1.087, 3.364, 9.916], [1.404, 2.57, 7.592], [6.377, 2.966, 9.226], [5.028, 10.358, 7.16], [2.867, 2.865, 5.481], [10.083, 4.404, 7.815], [9.795, 4.608, 6.204], [2.537, 8.238, 8.564], [7.278, 1.985, 10.232], [1.362, 2.436, 5.97], [2.038, 9.213, 12.803], [7.274, 3.27, 15.465], [9.0, 10.304, 5.636], [6.657, 4.474, 9.803], [5.268, 10.115, 8.739], [1.043, 3.939, 8.391], [8.203, 4.44, 5.852], [8.734, 9.181, 9.4], [10.138, 10.197, 13.702], [2.284, 6.188, 12.226], [0.833, 6.335, 10.081], [4.459, 1.349, 6.856], [2.295, 0.644, 11.007], [0.972, 0.906, 5.58], [4.873, 6.544, 12.217], [0.024, 10.211, 6.158], [10.498, 2.521, 12.078], [4.045, 9.175, 6.627], [9.003, 0.817, 13.92], [6.815, 3.069, 7.636], [0.403, 8.743, 5.637], [2.076, 5.134, 7.997], [9.358, 0.05, 8.848], [3.682, 5.298, 8.218], [0.218, 3.483, 5.443], [10.279, 6.094, 5.754], [7.656, 1.917, 5.517], [0.849, 9.108, 13.937], [3.862, 9.041, 10.815], [8.069, 1.051, 12.61], [7.659, 6.448, 14.966], [0.621, 7.326, 6.377], [3.761, 4.226, 12.107], [5.629, 2.036, 12.416], [5.332, 9.383, 10.189], [6.362, 8.101, 10.116], [2.228, 7.192, 6.166], [2.336, 9.587, 11.229], [4.264, 2.882, 6.328], [7.805, 0.562, 6.382], [8.265, 0.832, 7.927], [10.206, 2.654, 10.514], [4.9, 2.457, 9.541], [9.174, 3.882, 10.259], [6.435, 10.212, 6.377], [4.238, 3.925, 7.585], [0.322, 3.173, 13.526], [4.31, 6.599, 7.465], [8.384, 6.466, 9.656], [3.308, 7.849, 7.175], [3.708, 5.723, 11.475], [1.158, 7.685, 9.242], [9.877, 1.181, 9.916], [7.058, 3.302, 6.065], [8.01, 7.971, 10.201], [6.059, 8.708, 14.343], [5.545, 3.432, 5.448], [0.199, 7.421, 7.961], [8.515, 8.027, 11.737], [9.285, 6.266, 19.647], [4.773, 3.873, 15.104], [4.158, 4.346, 23.868], [0.276, 4.349, 25.343], [8.202, 8.079, 19.419], [3.359, 0.798, 19.741], [5.573, 6.101, 23.386], [3.044, 6.096, 23.58], [2.718, 0.845, 25.391], [2.162, 10.063, 20.809], [6.822, 2.595, 24.969], [10.508, 6.146, 21.243], [8.295, 6.097, 23.581], [6.822, 9.595, 24.969], [4.017, 6.02, 19.742], [9.963, 0.848, 21.606], [1.856, 3.016, 13.904], [7.967, 7.845, 25.393], [5.527, 4.349, 25.341], [5.571, 2.599, 23.383], [2.752, 6.037, 17.199], [1.573, 9.594, 24.97], [7.622, 9.869, 20.589], [1.35, 4.672, 20.794], [1.572, 6.095, 24.971], [4.159, 7.847, 23.87], [4.715, 9.726, 19.709], [9.178, 4.315, 17.044], [1.572, 2.596, 24.969], [0.277, 0.849, 25.342], [9.535, 4.324, 21.761], [9.41, 4.346, 23.869], [9.409, 7.848, 23.869], [0.276, 7.851, 25.345], [0.322, 2.6, 23.385], [10.0, 9.424, 19.464], [4.436, 7.887, 21.783], [8.873, 2.387, 16.54], [5.405, 6.079, 21.226], [3.045, 9.595, 23.581], [10.376, 4.744, 13.625], [8.591, 0.786, 19.331], [7.968, 0.845, 25.392], [9.77, 2.614, 19.577], [0.355, 9.44, 21.288], [6.689, 4.558, 20.965], [2.717, 7.843, 25.393], [3.044, 2.598, 23.58], [7.376, 2.026, 20.515], [8.294, 9.597, 23.581], [3.078, 4.085, 19.952], [2.718, 4.345, 25.394], [9.459, 7.901, 21.782], [9.408, 0.847, 23.868], [4.753, 0.841, 21.717], [5.73, 2.68, 21.269], [2.086, 2.284, 20.448], [4.158, 0.847, 23.868], [5.526, 0.85, 25.342], [0.324, 6.101, 23.386], [8.295, 2.597, 23.579], [5.526, 7.85, 25.344], [5.822, 9.472, 21.282], [0.323, 9.6, 23.385], [9.642, 8.192, 16.397], [5.334, 9.148, 16.818], [6.823, 6.095, 24.97], [5.573, 9.599, 23.386], [6.64, 7.528, 20.58], [4.27, 4.304, 21.754], [7.968, 4.345, 25.393], [0.312, 2.749, 21.232], [4.512, 2.582, 19.672], [9.793, 2.215, 14.444], [6.128, 10.331, 11.234], [3.81, 5.557, 9.837], [1.084, 8.794, 10.458], [1.552, 5.674, 15.739], [0.707, 9.641, 17.396], [7.86, 9.724, 18.138], [1.353, 7.598, 21.005], [0.004, 6.398, 12.015], [7.404, 7.15, 17.765], [2.035, 7.677, 17.943], [5.735, 2.007, 14.753], [1.648, 9.307, 15.318], [6.37, 4.572, 18.187], [9.86, 6.114, 15.703], [9.938, 0.97, 17.453], [4.255, 6.435, 15.959], [7.492, 8.785, 16.256], [2.588, 10.589, 18.138], [2.66, 4.31, 18.075], [3.016, 4.846, 14.191], [0.148, 7.626, 13.793], [7.659, 2.092, 18.017], [6.811, 7.122, 12.964], [3.102, 8.151, 19.831], [6.342, 5.244, 16.311], [4.263, 0.613, 14.818], [8.061, 5.419, 11.992], [3.645, 2.293, 11.217], [8.029, 0.615, 15.208], [8.174, 4.147, 19.327], [4.117, 9.019, 15.289]]}, "run_times": ["melt and quench of 2 cells with the learned potential PET-MAD, 64 runs (177 atoms): 2,506 to 5,642 s each on 4 vCPUs (AMD EPYC, Intel Xeon).", "r²SCAN relaxation in VASP, 128 runs (177 atoms): 2,319 to 20,330 s each on 16 vCPUs (AMD EPYC, Intel Xeon).", "HSE06 single point in VASP, 4 runs (177 atoms): 1,984 to 5,320 s each on 16 vCPUs (AMD EPYC)."]}